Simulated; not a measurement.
{"formula": "TaW2Se2S4", "space_group": "P3m1", "property": "magnetic ground state among collinear orders", "method": {"name": "r²SCAN+rVV10", "program": "dft", "known_error": "On metals with no moment on V to Ni or in an f shell in our tests, it told rightly whether a magnet has a net moment or is an antiferromagnet in 4 of 7, gave moments to 7 of 18 that have no magnetic order, and made weak magnets' moments several times too large. Its competing phases and elements may have used any of our builds. Put on one zero, their energies agreed within 0.13 meV per atom in nine of ten, but about one magnetic run in fifty ended in another state."}, "notes": ["The moments are spins alone, and a site's is that within a sphere whose radius is about 0.4 of its atom's shortest bond.", "A label such as Se1 counts that element's sites, in the structure's order.", "The values with spin–orbit coupling rest on a further run, with no atom moved and the spins started along c. All the others leave it out.", "The magnetic orders were compared without spin–orbit coupling, which is strong on Ta, and can change which is lowest.", "r²SCAN+rVV10 can give a metal moments that are too large, or that the real one lacks, and can choose the wrong order."], "caution": "Some of these results are doubtful; see the notes after them.", "structure": {"cell": {"a": 3.258, "c": 19.56}, "sites": [["Ta", "1a", 0, 0, 0], ["W", "1a", 0, 0, 0.3564], ["W", "1b", "1/3", "2/3", 0.6723], ["Se", "1b", "1/3", "2/3", 0.0887], ["Se", "1b", "1/3", "2/3", 0.9114], ["S", "1a", 0, 0, 0.5939], ["S", "1a", 0, 0, 0.7507], ["S", "1b", "1/3", "2/3", 0.2781], ["S", "1b", "1/3", "2/3", 0.4349]], "relaxed_in": "r²SCAN+rVV10", "starting_structure": "a calculated one from the Alexandria database"}, "values": {"magnetic_order": "ferromagnetic", "kind_of_order_is_decided_in_this_method": false, "net_moment_μB_per_formula_unit": 0.81, "magnetisation_T": 0.053, "site_moments_μB": {"Ta": 0.36, "Se1": 0.04, "Se2": 0.04}, "spin_polarisation_at_fermi_level_percent": -8, "with_spin_orbit": {"sizes_of_spin_moments_μB": {"Ta": 0.34}, "net_spin_moment_μB_per_formula_unit": 0.76}, "without_it_on_the_same_k_points": {"sizes_of_spin_moments_μB": {"Ta": 0.35}, "net_spin_moment_μB_per_formula_unit": 0.79}, "list_of_orders": [{"order": "spins opposed in all of the Ta–Ta pairs at 19.54 Å", "energy_meV_per_magnetic_atom": 0.0}, {"order": "spins opposed in half of the Ta–Ta pairs at 19.54 Å", "energy_meV_per_magnetic_atom": 0.0}, {"order": "parallel spins", "energy_meV_per_magnetic_atom": 0}, {"order": "no moments", "energy_meV_per_magnetic_atom": 33}]}, "ground_state": {"method": "r²SCAN+rVV10", "program": "dft", "energy_above_hull_meV_per_atom": 62}, "notes_on_the_results": {"notes": ["By their coarse meshes of k-points, the list's energies can be several meV off.", "The polarisation is averaged over about 0.1 eV, and is negative since it favours the minority spin.", "The magnetic order is undecided, since the lowest states are too close to rank with confidence. One of them has opposed spins and no net moment, and the values are for another.", "This is the lowest state found from ten collinear starts. The list's distances and energies, per Ta, are from rougher runs with fewer k-points, on the structure relaxed from parallel spins. With the two compared states relaxed and with the full k-points, the best other state lies within 0.1 meV per Ta of it.", "It isn't a half-metal: the majority spin has a gap of 0.53 eV, but the Fermi level lies 0.27 eV below it."]}}